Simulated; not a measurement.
{"formula": "Cr4O2SeS", "space_group": "Pm", "property": "magnetic ordering temperature, exchange couplings and magnons", "method": {"name": "r²SCAN fit to collinear orders' energies, with a classical Monte Carlo", "program": "The DFT code and UppASD 6.0.2", "known_error": "On insulators in our tests, it came within a quarter of the measured ordering temperature for 8 of 17, and was mostly too high."}, "notes": ["These values belong to the calculated collinear order, which may well not be the real one, and another order would have others.", "The couplings are from the energies of collinear orders, with the relaxed crystal held. 35 runs were made, in cells of up to 32 atoms. The k-meshes have 40 to 80 points.", "The model leaves out anisotropy, which can hold a collinear order against a small gain.", "The Curie–Weiss temperature is much rougher than an ordering temperature, and can have the wrong sign where couplings compete.", "A coupling's neighbours are the number of such pairs that an atom of its first site has, on average.", "With the same couplings, quantum spins S would have mean-field and Curie–Weiss temperatures (S + 1)/S times as large as these classical ones.", "For Cr, Mn, Fe and Ni, r²SCAN's couplings are about 1.2 to 2.2 times too strong (judging by Alaei et al., arXiv:2504.15764). Classical spins order too low, which partly hides that in the temperature.", "An element's sites are numbered as they come in the structure.", "The remaining notes are on the crystal's structure and ground state.", "r²SCAN can choose the wrong magnetic order, or give one to a crystal that really has none.", "r²SCAN puts the magnetic metals Cr, Fe and Co too low in energy beside many of their compounds, so this crystal's energy above the hull may be too high."], "caution": "Some of these results are doubtful; see the notes after them.", "structure": {"cell": {"a": 3.296, "b": 6.18, "c": 5.973, "beta": 104.03}, "sites": [["Cr", "1a", 0, 0, 0], ["Cr", "1b", 0.3632, 0.5, 0.8458], ["Cr", "2c", 0.6787, 0.2546, 0.4116], ["O", "1a", 0.5979, 0, 0.2042], ["O", "1b", 0.7625, 0.5, 0.6315], ["Se", "1a", 0.3524, 0, 0.6696], ["S", "1b", 0.9935, 0.5, 0.16]], "relaxed_in": "r²SCAN", "starting_structure": "a calculated one from the Open Quantum Materials Database"}, "values": {"neel_temperature_K": null, "mean_field_temperature_K": null, "curie_weiss_temperature_K": -501, "model_keeps_the_order": false, "magnon_bandwidth_meV": null, "mean_spins_with_what_they_induce_μB": {"Cr1": 4.0, "Cr2": 4.0, "Cr3": 4.0}, "chief_couplings": [{"pair": "Cr3–Cr3", "distance_Å": 3.03, "neighbours": 1, "spins": "parallel", "J_meV": -22.3}, {"pair": "Cr3–Cr3", "distance_Å": 3.15, "neighbours": 1, "spins": "parallel", "J_meV": -6.0}, {"pair": "Cr3–Cr3", "distance_Å": 3.3, "neighbours": 2, "spins": "opposed", "J_meV": -41.1}, {"pair": "Cr3–Cr3", "distance_Å": 4.48, "neighbours": 2, "spins": "opposed", "J_meV": -5.8}, {"pair": "Cr3–Cr3", "distance_Å": 4.56, "neighbours": 2, "spins": "opposed", "J_meV": -3.8}, {"pair": "Cr1–Cr3", "distance_Å": 3.3, "neighbours": 2, "spins": "opposed", "J_meV": -20.2}, {"pair": "Cr1–Cr3", "distance_Å": 3.3, "neighbours": 2, "spins": "parallel", "J_meV": -8.2}, {"pair": "Cr1–Cr3", "distance_Å": 5.14, "neighbours": 2, "spins": "parallel", "J_meV": 17.3}, {"pair": "Cr2–Cr3", "distance_Å": 3.36, "neighbours": 2, "spins": "opposed", "J_meV": -7.3}, {"pair": "Cr2–Cr3", "distance_Å": 3.62, "neighbours": 2, "spins": "opposed", "J_meV": -6.1}, {"pair": "Cr2–Cr3", "distance_Å": 5.04, "neighbours": 2, "spins": "parallel", "J_meV": 11.8}, {"pair": "Cr2–Cr3", "distance_Å": 5.54, "neighbours": 2, "spins": "opposed", "J_meV": -5.2}, {"pair": "Cr1–Cr2", "distance_Å": 3.52, "neighbours": 2, "spins": "parallel", "J_meV": -31.8}, {"pair": "Cr1–Cr2", "distance_Å": 3.72, "neighbours": 2, "spins": "opposed", "J_meV": -15.2}]}, "ground_state": {"method": "r²SCAN", "program": "dft", "energy_above_hull_meV_per_atom": 161, "magnetic_order": "antiferromagnetic"}, "notes_on_the_results": {"notes": ["They are fitted to E = −Σ J e·e over pairs of unit vectors, so a positive J favours parallel spins. There are 22 couplings, out to 6.2 Å, which take in those of longer bonds. Of the couplings, 8 are too small to tell from none, and taken as none. The fit has no separate term for 19 bonds within that reach, the shortest at 5.44 Å, so their couplings are either missing or taken in by others. The fit misses the energies by 3.0 meV per spin, where those energies span 110 meV per spin. So large a misfit could hide weak couplings that matter, so the results are rough.", "All of one atom's couplings add up to: Cr1 +25.4, Cr2 +27.5, Cr3 +133 meV. In such a sum each counts as positive where it favours this order. In the model, parallel spins lie 105 meV per spin above this order, with the structure held.", "Cooled in UppASD, the model ends in a spiral or canted state, 15 meV per spin below this order. That gain is 27.4% of the cooled state's energy. In that state the Cr3–Cr3 pairs at 3.03 Å that are parallel in this order have a mean cosine of −0.88, and the Cr1–Cr2 pairs at 3.52 Å that are parallel in this order have a mean cosine of −0.90.", "In a classical Monte Carlo (UppASD) the cooled state orders at 217 K, against 430 K in mean field. Since that state isn't the collinear order that was calculated, neither of its temperatures is given as a value.", "The remaining notes are on the crystal's structure and ground state.", "The crystal's relaxation began in space group Amm2 with 8 atoms in the primitive cell, and didn't keep that symmetry.", "Without a U, the gap in r²SCAN of a compound with moments on an open d shell can be several times too narrow."]}, "run_times": {"this_property": ["r²SCAN single point, 35 runs (spin-polarised): from 8 s (16 atoms, 80 k-points) to 35 s (32 atoms, 45 k-points) on 16 vCPUs (AMD EPYC), summing to 11 min.", "UppASD, classical Heisenberg Monte Carlo temperature scan with the model's ground state (8 spins and 52 couplings per cell, supercells of some thousands of spins): 28 s on 16 vCPUs (AMD EPYC).", "Together these used 3.0 vCPU-hours."]}}